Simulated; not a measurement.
{"formula": "GaMo4Se8", "space_group": "F-43m", "property": "vacancy", "of": {"defect": "Ga vacancy", "charge": 0}, "method": {"name": "r²SCAN supercell, relaxed in a fixed cell", "program": "dft", "known_error": "In 25 pure metals the vacancy's energy was 0.3 eV from the measured one on average and up to 1.1 eV off, and five vacancies other than O's in compounds with a gap were 0.2 to 1.1 eV too low; no alloy or metallic compound was checked, and of magnetic compounds only two oxides, whose O vacancies were 0.3 and 0.9 eV too high."}, "notes": ["It is in a ferromagnetic supercell of 65 atoms that repeats every 10.3 Å.", "In the compound the chemical potential of Ga is at most its element's, and wherever it is lower, the vacancy costs less by as much.", "Only the neutral defect was calculated, though in a crystal with a gap a charged one may cost less.", "The remaining notes are on the crystal's structure and ground state.", "r²SCAN can choose the wrong magnetic order, or give one to a crystal that really has none."], "caution": "The crystal's structure or ground state is in some doubt; see the notes after the results.", "values": {"formation_energy_with_its_atom_put_in_its_element_eV": 2.69, "the_same_with_no_atom_moved_eV": 3.2, "element_as": "α-Ga (space group Cmce)", "change_of_net_moment_muB": -3.0}, "structure": {"cell": {"a": 10.252}, "sites": [["Ga", "4a", 0, 0, 0], ["Mo", "16e", 0.4007, 0.4007, 0.4007], ["Se", "16e", 0.1361, 0.1361, 0.1361], ["Se", "16e", 0.6352, 0.6352, 0.6352]], "relaxed_in": "r²SCAN", "starting_structure": "a measured one from the Crystallography Open Database"}, "ground_state": {"method": "r²SCAN", "program": "dft", "energy_above_hull_meV_per_atom": 15, "magnetic_order": "ferromagnetic", "kind_of_order_is_decided_in_this_method": false}, "notes_on_the_results": {"notes": ["Relaxing moves the nearest atoms: 4 Se by 0.03 Å outwards on average.", "The crystal's gap in r²SCAN is 0.29 eV, and the vacancy leaves 1.0 empty states in it, about 0.2 eV above the valence band.", "The vacancy is set against the supercell relaxed without it, which lies 0.06 eV under the undistorted crystal. A learned potential (PET-OMat) gave DFT its first guess, and found no other low minimum by pushing the atoms around this vacancy. Five further starting structures for DFT had a new bond between two of the vacancy's anions, or one anion moved into the empty site. Those gave no clearly lower form. Also relaxed: the same site from a starting structure with bonded anions, 0.13 eV higher (its largest move is Mo's 0.15 Å and its highest filled level lies about 0.1 eV above the valence band); the same site from a starting structure with an anion in the empty site, 1.95 eV higher (its largest move is Se's 2.09 Å, its shortest new contact is Se–Se at 2.45 Å and its highest filled level lies about 0.1 eV above the valence band).", "The remaining notes are on the crystal's structure and ground state.", "The magnetic order is undecided, since the lowest states are too close to rank with confidence.", "A distortion to a lower symmetry strains the crystal by up to 0.9% and shifts atoms by up to 0.05 Å, which is averaged out in the structure that is given.", "In r²SCAN, a gap as narrow as this crystal's is often half the real one, or less."]}, "run_times": {"this_property": ["The learned potential PET-OMat, relaxations of a supercell with a vacancy (64 atoms, 1 defect position): 37 s on 16 vCPUs (AMD EPYC).", "r²SCAN relaxation in a fixed cell, 7 runs (12 k-points, spin-polarised): from 2.8 min (65 atoms, 8 steps) to 10 min (64 atoms, 13 steps) on 16 vCPUs (AMD EPYC), summing to 44 min.", "r²SCAN single point, 17 runs (spin-polarised): from 35 s (13 atoms, 180 k-points) to 3.9 min (64 atoms, 36 k-points) on 16 vCPUs (AMD EPYC), summing to 34 min.", "r²SCAN single point (13 atoms, 60 k-points, spin-polarised): 37 s on 4 vCPUs (AMD EPYC).", "Together these used 21 vCPU-hours.", "Its runs, timed or not, include those on the perfect crystal, but not any shared ones behind its element's energy."]}}